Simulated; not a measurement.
{"formula": "NaTlAu2Te2", "space_group": "P-3m1", "property": "Bader charges", "method": {"name": "r²SCAN+rVV10, with Bader's analysis of the density", "program": "our DFT code", "known_error": "In our tests on over 100 crystals, our DFT code's and VASP's mean charges of an element differed by 0.01 e in the median, and by about 0.3 e at most, in perchlorates, where our DFT code's match a calculation with all the electrons."}, "notes": ["A Bader charge is not an oxidation state: in a salt it's usually smaller, and in an alloy it also counts how the atoms share the space.", "Our own script averages the atoms' charges, and gives any maximum of the density on a bond between two like atoms of a non-metal or metalloid to those atoms.", "Electrons between the atoms, as in an electride, count as an atom's unless the density has a maximum there.", "The values leave out spin–orbit coupling."], "caution": "The crystal's structure or ground state is in some doubt; see the notes after the results.", "structure": {"cell": {"a": 4.666, "c": 8.741}, "sites": [["Na", "1a", 0, 0, 0], ["Tl", "1b", 0, 0, 0.5], ["Au", "2d", "1/3", "2/3", 0.2261], ["Te", "2d", "1/3", "2/3", 0.764]], "relaxed_in": "r²SCAN+rVV10", "starting_structure": "a calculated one from the Open Quantum Materials Database"}, "values": {"mean_charges_e": {"Na": 0.86, "Tl": 0.51, "Au": -0.41, "Te": -0.27}, "mean_basin_volumes_Å3": {"Na": 9.8, "Tl": 29.5, "Au": 28.9, "Te": 33.9}}, "ground_state": {"method": "r²SCAN+rVV10", "program": "our DFT code", "energy_above_hull_meV_per_atom": 23, "magnetic_order": "none"}, "notes_on_the_results": {"notes": ["The remaining notes are on the crystal's structure and ground state.", "The ground state's bands, in r²SCAN+rVV10, touch or overlap only slightly, and that functional can close a real gap."]}, "run_times": {"this_property": ["Our DFT code, r²SCAN+rVV10 single point with Bader charges (6 atoms, 648 k-points): 32 s on 4 vCPUs (Intel Xeon)."]}}